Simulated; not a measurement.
{"material": "Pt₂Sn₃ on ZnO(000-1)", "family": "contacts to zinc oxide and gallium oxide", "design": {"semiconductor": "ZnO", "face": "(000-1)", "contact": "Pt2Sn3"}, "name": "Pt₂Sn₃ on ZnO(000-1)", "semiconductor": "ZnO", "semiconductor_face": "(000-1)", "contact": "Pt2Sn3", "contact_structure": "relaxed from COD 1522860", "contact_space_group": "P6_3/mmc", "spin": "none, so any magnetic order is left out", "terminating_element": null, "segregated_element": null, "method": "Periodic cells of alternating semiconductor and contact, each with two interfaces and its own orientation of the contact, which takes the strain. The learned potential PET-MAD chose each cell's endings and arrangement. Our DFT code then relaxed all but the semiconductor's middle in r²SCAN (PAW, 480 eV). A barrier joins r²SCAN's Fermi level to the bulk's HSE06 band edges through the electrostatic potential in that middle, with spin–orbit coupling in the valence edge. It is the named face's, and the interface energy is the mean of that face's and the opposite one's. The interface energy is against the bulk semiconductor and the strained contact, whose strain energy is the learned potential's, at the chemical potentials given, which are in the middle of any range that is left free, and against the pure element for any added atoms. That with no reservoir has each cell at the potentials that favour it least, of those that the two crystals allow. A relaxation has settled once its forces are under 0.12 eV/Å and the next step promises under 0.03 eV, or once they are under 0.35 eV/Å and two steps have gained under 0.03 eV.", "check_against_measurements": {"summary": "This method failed its comparison with measurements on such contacts. Against published electron barriers of 28 contacts on ZnO and β-Ga₂O₃, it was 0.57 eV off (root mean square), and 0.28 eV too low on average. The difference between two contacts was 0.75 eV off, which is worse than the 0.25 eV of predicting none, as it makes barriers vary with the metal far more than measured ones do. Compounds and interface energies are unchecked. That comparison came before the search was made to favour stoichiometric faces, and a rerun of most of its cases was still worse than predicting none. The calculated gaps of ZnO and β-Ga₂O₃ are only 2.50 and 4.19 eV, against a measured 3.35 (as quoted in Allen's thesis, University of Canterbury, 2008) and 4.88 (as quoted by Mock et al., Physical Review B 96, 245205, 2017), so hole barriers are probably too low. So these values are this method's, and aren't known to be a real contact's.", "properties": {}}, "notes": ["with one cell, the barrier is that of the arrangement found, and another search could give a different one", "on this polar face the barrier is rough, as the potential's slope in the semiconductor's middle is followed in a straight line to the face", "every interface is clean and at 0 K; the search lets the outer 3 to 4 Å of each crystal mix, which for a reactive metal can take up most or all of the contact, as that may be only 11 Å thick", "the search is short and can miss the lowest arrangement, and the barriers have no image lowering or band bending", "the k-mesh is shifted to leave out the zone's centre, so states at a band's very edge aren't sampled; a negative barrier means that the Fermi level lies in the band, and its size is rough", "VASP supplied the band edges' small steps from the k-mesh to the true extrema, and the spin–orbit shift", "in choosing the cells, any more or less O than a stoichiometric face has was priced at whichever end of the semiconductor's range of chemical potentials favours it least", "the search could add or remove outer atoms, so the element that meets the contact needn't be the one that usually ends this face"], "electron_barrier_eV": 0.54, "hole_barrier_eV": 1.96, "hse06_band_gap_eV": 2.5, "interface_energy_J_per_m2": 1.13, "interface_energy_with_no_reservoir_J_per_m2": 1.13, "values_are": "means over the cells", "cells_without_a_result": 0, "barrier_standard_error_eV": 0.27, "barrier_standard_error_is": "from the 0.27 eV by which such a contact's cells usually scatter", "chemical_potentials_against_the_elements_eV": {"Zn": -1.64, "O": -1.64, "Pt": -0.73, "Sn": -0.49}, "cells": [{"contact_face": "(0001)", "contact_strains_percent": [-1.9, -1.9], "area_angstrom2": 63.6, "formula": "O63Pt16Sn24Zn63", "electron_barrier_eV": 0.54, "hole_barrier_eV": 1.96, "interface_energy_J_per_m2": 1.13, "rough_electron_barrier_at_the_opposite_face_eV": -0.09, "k_mesh": [4, 4, 1], "largest_force_eV_per_angstrom": 0.06, "relaxation_settled": true, "thickest_mixed_layer_angstrom": 0.0, "contact_atoms": 40, "contact_atoms_over_3.6_angstrom_from_the_semiconductors": 27, "structure_from_the_learned_potential": {"lattice_angstrom": [[6.478, 5.61, 0.0], [-8.097, 2.805, 0.0], [-3.637, -0.737, 37.397]], "species": ["Sn", "Sn", "Sn", "Sn", "Pt", "Pt", "Pt", "Pt", "Sn", "Sn", "Sn", "Sn", "Zn", "Zn", "Zn", "O", "O", "O", "O", "Zn", "Zn", "O", "Zn", "O", "Zn", "O", "Zn", "O", "O", "Zn", "Zn", "O", "Zn", "Zn", "O", "O", "O", "O", "Zn", "Zn", "Zn", "Zn", "Zn", "Zn", "Zn", "Zn", "Zn", "O", "O", "O", "O", "O", "O", "O", "Zn", "Zn", "Zn", "Zn", "Zn", "Zn", "Zn", "O", "O", "O", "O", "O", "O", "O", "Zn", "Zn", "Zn", "Zn", "Zn", "Zn", "Zn", "O", "O", "O", "O", "O", "O", "O", "Zn", "Zn", "Zn", "Zn", "Zn", "Zn", "Zn", "O", "O", "O", "O", "O", "O", "O", "Zn", "Zn", "Zn", "Zn", "Zn", "Zn", "Zn", "O", "O", "O", "O", "O", "O", "O", "Zn", "Zn", "Zn", "Zn", "Zn", "Zn", "Zn", "O", "O", "O", "O", "O", "O", "O", "Zn", "Zn", "Zn", "Zn", "Zn", "Zn", "Zn", "O", "O", "O", "O", "O", "O", "O", "Sn", "Sn", "Sn", "Sn", "Pt", "Pt", "Pt", "Pt", "Sn", "Sn", "Sn", "Sn", "Pt", "Pt", "Pt", "Pt", "Sn", "Sn", "Sn", "Sn", "Sn", "Sn", "Sn", "Sn", "Pt", "Pt", "Pt", "Pt"], "cartesian_positions_angstrom": [[-4.026, 2.422, -15.392], [3.228, 3.795, -15.307], [-0.054, 1.0, -15.42], [-0.821, 5.166, -15.409], [-0.005, 7.543, -14.276], [3.839, 6.124, -13.912], [-3.16, 4.881, -13.908], [0.872, 3.17, -13.959], [-2.341, 7.272, -13.036], [-5.572, 4.096, -13.044], [1.365, 5.639, -13.033], [-1.63, 2.853, -13.07], [3.336, 5.655, -11.012], [1.553, 2.886, -10.972], [-3.264, 5.526, -11.024], [1.709, 6.589, -10.102], [-6.554, 3.802, -10.104], [3.243, 3.76, -10.323], [-1.631, 6.455, -10.105], [-8.128, 2.761, -10.566], [-4.888, 2.861, -10.539], [-1.645, 0.91, -10.045], [-1.62, 2.815, -10.47], [-3.262, 3.798, -10.054], [0.053, 5.619, -10.584], [0.046, 3.748, -10.043], [3.244, 3.749, -8.302], [-4.868, 2.816, -7.526], [-8.094, 2.797, -7.523], [-1.636, 6.522, -8.096], [-1.648, 0.915, -8.05], [0.012, 5.628, -7.519], [-3.246, 3.788, -8.054], [0.04, 3.739, -8.047], [-1.618, 2.814, -7.522], [3.23, 5.564, -7.513], [1.674, 2.829, -7.518], [-3.277, 5.654, -7.516], [-6.493, 3.776, -8.087], [1.655, 6.545, -8.092], [-4.861, 2.808, -5.52], [-3.252, 5.626, -5.524], [-1.62, 2.808, -5.511], [0.002, 5.617, -5.516], [0.002, -0.001, -5.518], [1.638, 2.813, -5.525], [3.235, 5.595, -5.523], [-6.479, 3.746, -4.922], [3.24, 3.743, -4.898], [-3.24, 3.75, -4.925], [-1.621, 6.545, -4.919], [-1.623, 0.935, -4.925], [0.006, 3.742, -4.925], [1.624, 6.55, -4.92], [-6.478, 3.74, -2.929], [3.239, 3.74, -2.929], [-3.239, 3.74, -2.929], [-1.619, 6.545, -2.929], [-1.619, 0.935, -2.929], [0.0, 3.74, -2.929], [1.619, 6.545, -2.929], [-4.858, 2.805, -2.296], [-3.239, 5.61, -2.296], [-1.619, 2.805, -2.296], [0.0, 5.61, -2.296], [0.0, 0.0, -2.296], [1.619, 2.805, -2.296], [3.239, 5.61, -2.296], [-4.858, 2.805, -0.316], [-3.239, 5.61, -0.316], [-1.619, 2.805, -0.316], [0.0, 5.61, -0.316], [0.0, 0.0, -0.316], [1.619, 2.805, -0.316], [3.239, 5.61, -0.316], [-6.478, 3.74, 0.316], [3.239, 3.74, 0.316], [-3.239, 3.74, 0.316], [-1.619, 6.545, 0.316], [-1.619, 0.935, 0.316], [0.0, 3.74, 0.316], [1.619, 6.545, 0.316], [-6.478, 3.74, 2.296], [3.239, 3.74, 2.296], [-3.239, 3.74, 2.296], [-1.619, 6.545, 2.296], [-1.619, 0.935, 2.296], [0.0, 3.74, 2.296], [1.619, 6.545, 2.296], [-4.858, 2.805, 2.929], [-3.239, 5.61, 2.929], [-1.619, 2.805, 2.929], [0.0, 5.61, 2.929], [0.0, 0.0, 2.929], [1.619, 2.805, 2.929], [3.239, 5.61, 2.929], [-4.87, 2.809, 4.898], [-3.251, 5.592, 4.902], [-1.63, 2.794, 4.904], [-0.004, 5.606, 4.906], [0.003, 0.016, 4.91], [1.632, 2.789, 4.898], [3.249, 5.599, 4.904], [-6.471, 3.741, 5.585], [3.237, 3.733, 5.557], [-3.249, 3.725, 5.555], [-1.636, 6.548, 5.497], [-1.623, 0.933, 5.557], [0.007, 3.722, 5.503], [1.627, 6.548, 5.509], [0.043, 3.698, 7.458], [-3.259, 3.686, 7.526], [-1.683, 6.56, 7.458], [-6.468, 3.741, 7.57], [3.241, 3.731, 7.53], [1.642, 6.562, 7.468], [-1.625, 0.937, 7.541], [-0.013, 5.608, 7.946], [-1.618, 8.408, 8.134], [3.218, 5.604, 8.15], [-1.587, 2.831, 8.135], [-4.873, 2.773, 8.252], [-3.252, 5.557, 8.141], [1.636, 2.812, 8.24], [-0.133, 5.678, 9.844], [-1.738, 8.387, 10.13], [3.225, 5.662, 10.134], [-1.452, 2.831, 10.101], [-4.953, 2.664, 10.243], [-3.156, 5.436, 10.103], [1.706, 2.924, 10.225], [-1.661, 1.005, 10.638], [1.482, 6.352, 10.809], [-1.653, 6.532, 10.648], [-6.539, 3.794, 10.788], [-3.243, 3.541, 10.808], [3.442, 3.761, 10.814], [0.077, 3.913, 10.8], [-2.896, 2.736, 12.787], [0.499, 5.261, 12.587], [1.244, 1.147, 12.88], [4.379, 3.996, 12.766], [5.232, 6.346, 13.893], [1.235, 7.727, 13.975], [-1.975, 4.994, 13.915], [2.006, 3.504, 13.986], [2.832, 5.856, 15.281], [-1.216, 7.291, 15.267], [-0.44, 3.072, 15.264], [-4.431, 4.47, 15.287], [1.207, 7.737, 16.775], [5.25, 6.345, 16.72], [-2.043, 4.93, 16.739], [2.003, 3.528, 16.766], [0.387, 5.402, 17.707], [4.444, 4.011, 17.688], [-2.84, 2.595, 17.718], [1.196, 1.185, 17.705], [1.197, 7.736, 19.6], [5.268, 6.374, 19.578], [-2.012, 4.917, 19.578], [1.967, 3.517, 19.576], [0.395, 5.399, 20.627], [4.43, 4.005, 20.405], [-2.849, 2.605, 20.602], [1.201, 1.186, 20.631]]}, "structure_relaxed_in_r2scan": {"lattice_angstrom": [[6.478, 5.61, 0.0], [-8.097, 2.805, 0.0], [-3.689, -0.692, 37.668]], "species": ["Sn", "Sn", "Sn", "Sn", "Pt", "Pt", "Pt", "Pt", "Sn", "Sn", "Sn", "Sn", "Zn", "Zn", "Zn", "O", "O", "O", "O", "Zn", "Zn", "O", "Zn", "O", "Zn", "O", "Zn", "O", "O", "Zn", "Zn", "O", "Zn", "Zn", "O", "O", "O", "O", "Zn", "Zn", "Zn", "Zn", "Zn", "Zn", "Zn", "Zn", "Zn", "O", "O", "O", "O", "O", "O", "O", "Zn", "Zn", "Zn", "Zn", "Zn", "Zn", "Zn", "O", "O", "O", "O", "O", "O", "O", "Zn", "Zn", "Zn", "Zn", "Zn", "Zn", "Zn", "O", "O", "O", "O", "O", "O", "O", "Zn", "Zn", "Zn", "Zn", "Zn", "Zn", "Zn", "O", "O", "O", "O", "O", "O", "O", "Zn", "Zn", "Zn", "Zn", "Zn", "Zn", "Zn", "O", "O", "O", "O", "O", "O", "O", "Zn", "Zn", "Zn", "Zn", "Zn", "Zn", "Zn", "O", "O", "O", "O", "O", "O", "O", "Zn", "Zn", "Zn", "Zn", "Zn", "Zn", "Zn", "O", "O", "O", "O", "O", "O", "O", "Sn", "Sn", "Sn", "Sn", "Pt", "Pt", "Pt", "Pt", "Sn", "Sn", "Sn", "Sn", "Pt", "Pt", "Pt", "Pt", "Sn", "Sn", "Sn", "Sn", "Sn", "Sn", "Sn", "Sn", "Pt", "Pt", "Pt", "Pt"], "cartesian_positions_angstrom": [[-4.084, 2.437, -15.656], [3.208, 3.791, -15.685], [-0.084, 0.961, -15.67], [-0.829, 5.158, -15.663], [-0.045, 7.513, -14.394], [3.884, 6.129, -14.338], [-3.246, 4.808, -14.331], [0.8, 3.227, -14.374], [-2.468, 7.178, -13.188], [-5.63, 4.198, -13.167], [1.468, 5.584, -13.177], [-1.665, 2.852, -13.277], [3.206, 5.654, -10.872], [1.624, 2.75, -10.813], [-3.195, 5.609, -10.875], [1.678, 6.682, -10.083], [-6.629, 3.707, -10.056], [3.253, 3.75, -10.243], [-1.536, 6.425, -10.102], [-8.17, 2.698, -10.733], [-4.932, 2.922, -10.737], [-1.66, 0.905, -10.127], [-1.606, 2.814, -10.672], [-3.256, 3.786, -10.129], [0.136, 5.603, -10.729], [0.062, 3.725, -10.112], [3.246, 3.743, -8.224], [-4.862, 2.832, -7.492], [-8.126, 2.779, -7.496], [-1.603, 6.517, -8.121], [-1.635, 0.918, -8.135], [0.028, 5.606, -7.502], [-3.249, 3.759, -8.137], [0.024, 3.738, -8.12], [-1.62, 2.805, -7.541], [3.232, 5.589, -7.52], [1.648, 2.81, -7.521], [-3.25, 5.625, -7.526], [-6.512, 3.732, -8.087], [1.637, 6.576, -8.109], [-4.856, 2.813, -5.513], [-3.244, 5.616, -5.543], [-1.619, 2.806, -5.545], [0.006, 5.608, -5.52], [-0.009, -0.005, -5.516], [1.63, 2.81, -5.537], [3.238, 5.601, -5.538], [-6.484, 3.744, -4.909], [3.242, 3.74, -4.903], [-3.231, 3.747, -4.911], [-1.619, 6.537, -4.908], [-1.628, 0.94, -4.911], [0.002, 3.733, -4.914], [1.625, 6.547, -4.908], [-6.478, 3.74, -2.929], [3.239, 3.74, -2.929], [-3.239, 3.74, -2.929], [-1.619, 6.545, -2.929], [-1.619, 0.935, -2.929], [0.0, 3.74, -2.929], [1.619, 6.545, -2.929], [-4.858, 2.805, -2.296], [-3.239, 5.61, -2.296], [-1.619, 2.805, -2.296], [0.0, 5.61, -2.296], [0.0, 0.0, -2.296], [1.619, 2.805, -2.296], [3.239, 5.61, -2.296], [-4.858, 2.805, -0.316], [-3.239, 5.61, -0.316], [-1.619, 2.805, -0.316], [0.0, 5.61, -0.316], [0.0, 0.0, -0.316], [1.619, 2.805, -0.316], [3.239, 5.61, -0.316], [-6.478, 3.74, 0.316], [3.239, 3.74, 0.316], [-3.239, 3.74, 0.316], [-1.619, 6.545, 0.316], [-1.619, 0.935, 0.316], [0.0, 3.74, 0.316], [1.619, 6.545, 0.316], [-6.478, 3.74, 2.296], [3.239, 3.74, 2.296], [-3.239, 3.74, 2.296], [-1.619, 6.545, 2.296], [-1.619, 0.935, 2.296], [0.0, 3.74, 2.296], [1.619, 6.545, 2.296], [-4.858, 2.805, 2.929], [-3.239, 5.61, 2.929], [-1.619, 2.805, 2.929], [0.0, 5.61, 2.929], [0.0, 0.0, 2.929], [1.619, 2.805, 2.929], [3.239, 5.61, 2.929], [-4.859, 2.812, 4.898], [-3.242, 5.588, 4.905], [-1.622, 2.788, 4.913], [0.007, 5.605, 4.914], [0.01, 0.019, 4.922], [1.647, 2.788, 4.898], [3.267, 5.598, 4.912], [-6.458, 3.742, 5.577], [3.249, 3.729, 5.551], [-3.24, 3.724, 5.553], [-1.629, 6.545, 5.481], [-1.613, 0.932, 5.568], [0.02, 3.715, 5.482], [1.641, 6.551, 5.488], [0.068, 3.68, 7.443], [-3.244, 3.684, 7.535], [-1.67, 6.548, 7.451], [-6.443, 3.742, 7.572], [3.265, 3.724, 7.534], [1.668, 6.572, 7.452], [-1.607, 0.937, 7.581], [0.014, 5.598, 7.88], [-1.587, 8.395, 8.095], [3.223, 5.593, 8.127], [-1.567, 2.843, 8.118], [-4.856, 2.768, 8.257], [-3.232, 5.552, 8.146], [1.658, 2.81, 8.24], [-0.066, 5.65, 9.773], [-1.693, 8.353, 10.105], [3.241, 5.658, 10.125], [-1.431, 2.828, 10.101], [-4.949, 2.663, 10.26], [-3.101, 5.43, 10.121], [1.733, 2.939, 10.232], [-1.618, 0.98, 10.488], [1.5, 6.34, 10.791], [-1.569, 6.505, 10.596], [-6.527, 3.813, 10.786], [-3.225, 3.524, 10.8], [3.488, 3.754, 10.801], [0.089, 3.917, 10.774], [-2.954, 2.792, 12.808], [0.431, 5.307, 12.556], [1.192, 1.181, 12.857], [4.295, 4.028, 12.789], [5.166, 6.399, 13.873], [1.167, 7.762, 13.942], [-2.053, 5.041, 13.908], [1.934, 3.547, 13.956], [2.747, 5.896, 15.276], [-1.29, 7.321, 15.261], [-0.517, 3.116, 15.271], [-4.517, 4.505, 15.308], [1.124, 7.761, 16.728], [5.172, 6.375, 16.686], [-2.124, 4.972, 16.721], [1.928, 3.565, 16.73], [0.301, 5.428, 17.697], [4.364, 4.048, 17.681], [-2.924, 2.626, 17.681], [1.115, 1.219, 17.682], [1.158, 7.767, 19.549], [5.212, 6.386, 19.554], [-2.085, 4.981, 19.564], [1.972, 3.563, 19.562], [0.349, 5.437, 20.531], [4.401, 4.056, 20.514], [-2.896, 2.638, 20.501], [1.172, 1.22, 20.521]]}}], "run_times": ["structure search with the learned potential PET-MAD (166 atoms): 1,191 s on 16 vCPUs (AMD EPYC).", "r²SCAN relaxation in our DFT code (166 atoms): 270 s on 16 vCPUs (AMD EPYC).", "r²SCAN single point in our DFT code (166 atoms): 904 s on 16 vCPUs (AMD EPYC)."]}